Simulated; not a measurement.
{"formula": "InAlN2", "space_group": "I-42d", "property": "large polarons", "method": {"name": "r²SCAN, by Fröhlich's model and Feynman's solution of it, from the band masses, the Born charges and the vibrations at Γ", "program": "dft", "known_error": "In our tests on six simple semiconductors and halides, the electrons' coupling lay within 20% of the value that follows from measurements in five (listed by Devreese, arXiv:cond-mat/0004497) and was half of it in CuCl (whose measured phonon we took from memory), and holes, edges of d or f bands and compounds of Pb, Bi or Po weren't tested."}, "notes": ["Spin–orbit coupling is left out. Where an edge is made of the levels of In, other than s levels, it can change that carrier's mass severalfold, and the other values change with the mass.", "Masses are in electron masses, at the polar phonons' energy from each band edge, and α is the Fröhlich coupling. The model leaves out short-range forces, which can trap a carrier whatever its α.", "The remaining notes are on the crystal's structure and ground state.", "The gap in r²SCAN is typically 20 to 30% too narrow, by our tests."], "structure": {"cell": {"a": 4.707, "c": 9.184}, "sites": [["In", "4a", 0, 0, 0], ["Al", "4b", 0, 0, 0.5], ["N", "8d", 0.2985, 0.25, 0.125]], "relaxed_in": "r²SCAN", "starting_structure": "a calculated one from the Alexandria database"}, "values": {"electron_frohlich_coupling": 0.475, "electron_polaron_binding_meV": 40, "electron_polaron_mass_m_e": 0.24, "hole_frohlich_coupling": 1.21, "hole_polaron_binding_meV": 102, "hole_polaron_mass_m_e": 1.6, "mean_longitudinal_polar_phonon_meV": 83}, "ground_state": {"method": "r²SCAN", "program": "dft", "energy_above_hull_meV_per_atom": 35, "magnetic_order": "none"}, "notes_on_the_results": {"notes": ["ε∞ is 5.60 and ε₀ is 10.2, and 1/ε∞ − 1/ε₀, as a mean over directions, is 0.0802. The longitudinal polar modes that screen most lie between 38 and 98 meV.", "Electrons, at Γ: the conductivity mass is 0.22, and α uses ⟨√m⟩² = 0.21. Summed over the polar modes, α is 0.48, and with a mean phonon of 83 meV the length √(ħ/2mω) is 14.9 Å. The polaron is bound by 39.6 meV, and its mass is 0.24.", "Holes, at Γ: the conductivity mass is 1.3, and α uses ⟨√m⟩² = 1.4. Summed over the polar modes, α is 1.21, and with a mean phonon of 83 meV the length √(ħ/2mω) is 5.8 Å. That is only a few atomic spacings, so the model's values are rough. The polaron is bound by 102 meV, and its mass is 1.6. By direction and band, the masses run from about 0.23 to 3.2 or more, so one mass stands for them only roughly.", "Each band within 0.12 eV of an edge is calculated out to 0.4 Å⁻¹ from it, and interpolated smoothly between the calculated directions. The conductivity mass is from the carriers' mean squared speed in those bands, by Boltzmann's weights. Their kT is set to two fifths of the phonons' energy, so that a parabolic band's current would be carried at that energy.", "For the coupling and the range of masses, a band is taken as a parabola in each direction, which understates α and the polaron's mass where it flattens further out. Where it doesn't reach the phonons' energy, the parabola is fitted where it comes nearest to that, and is rough. In the coupling, a split-off band counts by its Boltzmann factor at 300 K, or is left out if it's over 0.04 eV away and flat in some direction. A polaron's mass is the conductivity mass times the factor that Feynman's whole solution gives for the ellipsoid that best fits its band.", "The remaining notes are on the crystal's structure and ground state.", "Another structure of this formula, one from the Materials Project in space group Pna2_1, lies 22 meV per atom below the crystal."]}, "run_times": {"this_property": ["r²SCAN DFPT Γ-point phonons, permittivity and Born charges with their ground state (8 atoms, 128 k-points, 128-point k-mesh for the density and further k-points of its own for the field's response): 21 s on 16 vCPUs (AMD EPYC).", "r²SCAN single point with band energies, 2 runs (8 atoms, 5×5×5 k-mesh): 7 s (bands at 49 k-points) and 19 s (bands at 169 k-points) on 4 vCPUs.", "Together these used 7.3 vCPU-minutes."]}}